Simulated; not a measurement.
{"formula": "SrCa8Bi6", "space_group": "R-3", "property": "dielectric response", "method": {"name": "r²SCAN perturbation theory for the field, and r²SCAN+rVV10 finite displacements for the vibrations, at 0 K", "program": "dft", "known_error": "In our tests against measurements, in r²SCAN, electronic permittivities of main-group and closed-shell compounds were typically 4% too high (65 crystals), and static ones under 20 were 4% off (85, mostly measured at room temperature)."}, "notes": ["In our tests on crystals that have gaps under 1.5 eV and no Pb or Bi, the electronic permittivity was up to 40% off.", "The indices and the reflectance, at normal incidence, hold well below the gap and above the vibrations, and the polarisability is by Clausius and Mossotti's relation. A single permittivity is a mean over directions, and the single index and the reflectance follow from the mean electronic permittivity. The principal indices are listed lowest first, and the birefringence is their spread.", "Tensors have x along a and y in the plane of a and b, and a Born tensor is that of the atom at its site's listed position, with a row for each direction of the field. An element's sites are numbered in the structure's order.", "The listed frequencies are harmonic, at Γ and transverse, with each degenerate set given once. Stability away from Γ wasn't calculated.", "The remaining notes are on the crystal's structure and ground state.", "Without spin–orbit coupling, the gap in r²SCAN+rVV10 of a compound of Pb, Bi or Po can be far wider than the real one, as it is in PbTe and Bi₂Te₃.", "With spin–orbit coupling a gap in r²SCAN+rVV10 is usually too narrow, so it needn't be nearer the real one than the gap without."], "caution": "Some of these results are doubtful; see the notes after them.", "values": {"static_permittivity": 14.6, "electronic_permittivity": 8.58, "ionic_permittivity": 6.06, "refractive_index": 2.93, "principal_refractive_indices": [2.871, 2.871, 3.042], "birefringence": 0.172, "reflectance_below_the_gap": 0.241, "electronic_polarisability_Å3_per_formula_unit": 92.3, "static_permittivity_tensor": [[13.4, 0, 0], [0, 13.4, 0], [0, 0, 17.0]], "electronic_permittivity_tensor": [[8.24, 0, 0], [0, 8.24, 0], [0, 0, 9.25]], "born_charges_e": [{"site": "Sr", "mean": 2.16, "tensor": [[2.49, 0, 0], [0, 2.49, 0], [0, 0, 1.49]]}, {"site": "Ca1", "mean": 2.25, "tensor": [[2.55, 0, 0], [0, 2.55, 0], [0, 0, 1.66]]}, {"site": "Ca2", "mean": 1.82, "tensor": [[1.69, 0.02, 0.03], [0.02, 1.65, -0.01], [0, 0.01, 2.11]]}, {"site": "Bi", "mean": -2.93, "tensor": [[-2.95, 0, 0.01], [0, -2.93, -0.02], [0.02, -0.02, -2.91]]}], "infrared_active_frequencies_cm-1": [43, 54, 70, 76, 95, 98, 114, 118, 136, 164, 168, 171, 196, 201], "permittivity_that_each_adds": [0.01, 0.01, 0.02, 0.05, 0.42, 0.23, 2.08, 1.95, 0.09, 0.04, 0.03, 1.13, 0.0, 0.01], "other_optical_frequencies_cm-1": [46, 55, 59, 70, 74, 79, 111, 116, 137, 154, 172, 185, 193, 204], "highest_polar_longitudinal_frequency_cm-1": 202}, "structure": {"cell": {"a": 8.983, "c": 23.158}, "sites": [["Sr", "3a", 0, 0, 0], ["Ca", "6c", 0, 0, 0.3331], ["Ca", "18f", 0.0012, 0.3319, 0.1153], ["Bi", "18f", 0.0009, 0.3382, 0.9248]], "relaxed_in": "r²SCAN+rVV10", "starting_structure": "a calculated one from the Open Quantum Materials Database"}, "ground_state": {"method": "r²SCAN+rVV10", "program": "dft", "energy_above_hull_meV_per_atom": 22, "magnetic_order": "none"}, "notes_on_the_results": {"notes": ["The least direct gap is only 1.27 eV in r²SCAN+rVV10, whose gaps are usually too narrow, and spin–orbit coupling is left out, so the electronic permittivity and the figures that follow from it may be far off.", "Of the 6.06 that the ions add to the mean permittivity, 2.08 comes from the vibration at 114 cm⁻¹ (kinetic energy 81% Ca and 18% Bi), 1.95 from that at 118 cm⁻¹ (87% Ca) and 1.13 from that at 171 cm⁻¹ (85% Ca and 15% Bi). The lowest vibration that adds 0.1 or more is at 95 cm⁻¹ (83% Sr), and adds 0.42. The polar vibrations' mean frequency, weighted by what each adds and taken over inverse squares, is 119 cm⁻¹.", "The lowest optical vibration's kinetic energy is 86% Bi, and the highest one's 98% Ca.", "The structure's symmetry forbids piezoelectricity."]}, "run_times": {"this_property": ["r²SCAN+rVV10 finite-difference Γ-point phonons with their ground state (15 atoms, 50 k-points): 2.6 min on 16 vCPUs (AMD EPYC).", "r²SCAN DFPT permittivity and Born charges with their ground state (15 atoms, 50 k-points, 6×6×6 k-mesh for the density and further k-points of its own for the field's response): 2.7 min on 16 vCPUs (AMD EPYC).", "Together these used 85 vCPU-minutes."]}}